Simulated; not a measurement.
{"formula": "CaCr(PO4)2", "space_group": "C2/m", "property": "magnetic ground state among collinear orders", "method": {"name": "r²SCAN", "program": "dft", "known_error": "On insulators without a U in our tests, it told rightly whether a magnet has a net moment or is an antiferromagnet in 124 of 135, missed measured ordered moments by 0.4 μB on average, and gave an order to 9 of 22 that really have none. Its competing phases and elements may have used any of our builds. Put on one zero, their energies agreed within 0.13 meV per atom in nine of ten, but about one magnetic run in fifty ended in another state."}, "notes": ["The moments are spins alone, and a site's is that within a sphere whose radius is about 0.4 of its atom's shortest bond.", "A label such as O1 counts that element's sites, in the structure's order."], "caution": "Some of these results are doubtful; see the notes after them.", "structure": {"cell": {"a": 7.752, "b": 5.182, "c": 6.984, "beta": 93.04}, "sites": [["Ca", "2a", 0, 0, 0], ["Cr", "2c", 0, 0, 0.5], ["P", "4i", 0.3663, 0, 0.7224], ["O", "4i", 0.2339, 0, 0.5476], ["O", "4i", 0.2921, 0, 0.9164], ["O", "8j", 0.0221, 0.2538, 0.2977]], "relaxed_in": "r²SCAN", "starting_structure": "a calculated one from the Alexandria database"}, "values": {"magnetic_order": "antiferromagnetic", "kind_of_order_is_decided_in_this_method": true, "net_moment_μB_per_formula_unit": 0.0, "site_moments_μB": {"Cr": [1.71, -1.71], "O1": [0.05, -0.05]}, "list_of_orders": [{"order": "the ground state's order (spins opposed in half of the Cr–Cr pairs at 4.66 Å and all at 6.98 Å)", "energy_meV_per_magnetic_atom": -0.3}, {"order": "spins opposed in half of the Cr–Cr pairs at 4.66 Å and none at 6.98 Å", "energy_meV_per_magnetic_atom": -0.1}, {"order": "spins opposed in none of the Cr–Cr pairs at 4.66 Å and all at 6.98 Å", "energy_meV_per_magnetic_atom": -0.1}, {"order": "parallel spins", "energy_meV_per_magnetic_atom": 0}, {"order": "spins opposed in all of the Cr–Cr pairs at 4.66 Å and all at 6.98 Å", "energy_meV_per_magnetic_atom": 10.3}]}, "ground_state": {"method": "r²SCAN", "program": "dft", "energy_above_hull_meV_per_atom": 6}, "notes_on_the_results": {"notes": ["By their coarse meshes of k-points, the list's energies can be several meV off.", "In r²SCAN+U the crystal comes out ferromagnetic instead.", "Spins are opposed in half of the Cr–Cr pairs at 4.66 Å and in all at 5.18 Å. The spins form alternating (1 1 −1) layers, 3.7 Å apart.", "This is the lowest state found from 12 collinear starts. The list's distances and energies, per Cr, are from rougher runs with fewer k-points, on the structure relaxed from parallel spins. With the two compared states relaxed and with the full k-points, this state lies 1.0 meV per Cr below parallel spins. The list leaves out further states, from +5.6 up.", "Without a U, the gap in r²SCAN of a compound with moments on an open d shell can be several times too narrow."]}}